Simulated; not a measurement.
{"formula": "PaU4O10", "space_group": "I4/m", "property": "magnetic ordering temperature, exchange couplings and magnons", "method": {"name": "r²SCAN linear response, with a classical Monte Carlo", "program": "The DFT code and UppASD 6.0.2", "known_error": "Our tests had too few crystals with such spins to give its error, but a weak ferromagnet's temperature can be over ten times too high."}, "notes": ["These values belong to the calculated collinear order, which may well not be the real one, and another order would have others.", "The spins are turned slightly, with all the electrons free to relax, and the energy is mapped on E = −Σ J e·e over pairs of unit vectors, so a positive J favours parallel spins.", "The response is on a k-mesh of 648 points, with 162 empty bands and a smearing of 0.1 eV.", "The response leaves out the U with which the crystal was relaxed.", "The Curie–Weiss temperature is much rougher than an ordering temperature, and can have the wrong sign where couplings compete.", "The remaining notes are on the crystal's structure and ground state.", "Few compounds of Pa have been made, so a missing competing phase is likelier than usual.", "The ground state's moments on uranium are the spins alone, without the orbital moments that spin–orbit coupling brings. The real moments on uranium, and their order, may be quite different, or they may vanish.", "r²SCAN+U can choose the wrong magnetic order, or give one to a crystal that really has none."], "caution": "Some of these results are doubtful; see the notes after them.", "values": {"curie_temperature_K": null}, "structure": {"cell": {"a": 8.644, "c": 5.506}, "sites": [["Pa", "2a", 0, 0, 0], ["U", "8h", 0.201, 0.4011, 0], ["O", "4d", 0, 0.5, 0.25], ["O", "16i", 0.1031, 0.1912, 0.2444]], "relaxed_in": "r²SCAN+U (U = 1 eV on uranium)", "starting_structure": "a calculated one from the Alexandria database"}, "ground_state": {"method": "r²SCAN+U", "program": "dft", "energy_above_hull_meV_per_atom": 7, "magnetic_order": "ferromagnetic"}, "notes_on_the_results": {"notes": ["Because of the f moments of U, none of the figures below is given as a value.", "An oxide or a halide without a gap is often a false metal, whose couplings can be far from the real crystal's.", "In this calculation it is a metal. Its spins are U 2.25 μB, with what they induce around them. The moment on Pa (0.22 μB) counts as induced, and not as a spin. Spin–orbit coupling is left out, and the functional describes the f moments of U badly, so what follows may be far from the truth.", "The chief couplings in meV, each with the first atom's number of such neighbours: U–U +10.4 (2 at 3.85 Å), +19.6 (1 at 3.88 Å), +1.9 (6 at 3.88 Å), +0.9 (1 at 5.44 Å), +0.8 (2 at 5.48 Å), −0.05 to +0.20 (18 at 6.71 Å).", "All of one atom's couplings add up to: U +56.1 meV. The model fades them out between 7 and 14 Å, and each sum is of the faded ones, though the chief couplings are given whole.", "In the model this order is stable against every small turn, so no spiral, canting or other order lies lower.", "In a classical Monte Carlo (UppASD) it orders at 149 K, against 217 K in mean field. The Curie–Weiss temperature is +217 K.", "Magnons, by UppASD's linear spin-wave theory without anisotropy: their band is 84 meV wide, and the stiffness D of ħω = Dq² is 111 meV Å², the geometric mean of three principal values that run from 47 to 170. That is an exchange stiffness A of 1.9 pJ/m. The higher magnons would be broadened by the electrons' spin flips.", "The remaining notes are on the crystal's structure and ground state.", "r²SCAN puts the filled 5f levels of protactinium too high and the empty ones too low, which can close a gap, and then makes its magnetic order unreliable. Such salts are usually insulators, so the real crystal may well have a gap."]}, "run_times": {"this_property": ["r²SCAN single point (15 atoms, 96 k-points, spin-polarised, light settings): 67 s on 4 vCPUs (Intel Xeon).", "r²SCAN single point with exchange couplings (15 atoms, 648 k-points, spin-polarised): 86 min on 32 vCPUs (Intel Xeon).", "UppASD, classical Heisenberg Monte Carlo temperature scan with the model's ground state and spin waves (4 spins and 490 couplings per cell, supercells of some thousands of spins): 26 s on 16 vCPUs (AMD EPYC).", "Together these used 46 vCPU-hours."]}}